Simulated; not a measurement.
{"formula": "Ti2Ir9Zn", "space_group": "P4/mmm", "property": "relaxed structure and formation energy", "method": {"name": "r²SCAN", "program": "dft", "known_error": "On alloys and other crystals with few anions or none in our tests, it missed measured formation enthalpies by 0.05 eV per atom and volumes by 1.5% on average. Its competing phases and elements may have used any of our builds. Put on one zero, their energies agreed within 0.13 meV per atom in nine of ten, but about one magnetic run in fifty ended in another state."}, "notes": ["A learned potential took the relaxation's first steps, and DFT finished it. No distortion of lower symmetry was looked for, except any that an order of spins or orbitals brings, so the crystal may be unstable against one.", "The values with spin–orbit coupling rest on a further run, with no atom moved. All the others leave it out.", "The hull is built from a list of measured and predicted phases of these elements, in the same method. Most of those were relaxed by a learned potential and then loosely by DFT, which in a few left the potential's cell as it was.", "In our tests the cohesive energies of 22 transition metals missed by 0.4 eV per atom on average, and a compound carries its elements' errors in proportion.", "The states at the Fermi level are averaged over about 0.1 eV.", "A label such as Ir1 counts that element's sites, in the structure's order.", "The formation energy is relative to ω-Ti (lower in r²SCAN than its usual form), fcc Ir and hcp Zn.", "Our list of phases has no other structure of this formula, so none was compared."], "values": {"formation_energy_eV_per_atom": -0.512, "energy_above_hull_meV_per_atom": 55, "cohesive_energy_eV_per_atom": 6.76, "band_gap_eV": 0.0, "states_at_fermi_level_per_eV_per_atom": 0.97, "unenhanced_sommerfeld_coefficient_mJ_per_K2_per_mol_of_atoms": 2.28, "density_g_per_cm3": 18.4, "volume_Å3_per_atom": 14.23, "magnetic_order": "none", "formation_energy_with_spin_orbit_eV_per_atom": -0.51, "band_gap_with_spin_orbit_eV": 0.0, "states_at_fermi_level_with_spin_orbit_per_eV_per_atom": 0.91, "dimensions_of_bonding": 3, "is_polar": false, "nearest_neighbours_Å": {"Ti–Ir": 2.68, "Ir–Ir": 2.71, "Ir–Zn": 2.72}, "neighbours": {"Ti": "12 Ir (4 at 2.68, 4 at 2.72 and 4 at 2.75 Å) [cuboctahedron]", "Ir1": "4 Zn at 2.72 Å and 8 Ir at 2.73 Å [cuboctahedron]", "Ir2": "8 Ir (4 at 2.71 and 4 at 2.72 Å) and 4 Ti at 2.75 Å [cuboctahedron]", "Ir3": "8 Ir (4 at 2.71 and 4 at 2.72 Å) and 4 Ti at 2.72 Å [cuboctahedron]", "Ir4": "2 Ti at 2.68 Å, 8 Ir (6 at 2.72 and 2 at 2.73 Å) and 2 Zn at 2.73 Å [cuboctahedron]", "Zn": "12 Ir (4 at 2.72 and 8 at 2.73 Å) [cuboctahedron]"}, "shortest_distances_of_other_pairs_Å": {"Ti–Zn": 3.8, "Ti–Ti": 3.85, "Zn–Zn": 3.85}, "lowest_mixture_of_other_formulas": [{"formula": "TiIr3", "space_group": "Pm-3m", "share_of_atoms": 0.5, "formation_energy_eV_per_atom": -0.782, "structure_is_from": "the Materials Project"}, {"formula": "TiIr7", "space_group": "Fm-3m", "share_of_atoms": 0.333, "formation_energy_eV_per_atom": -0.409, "structure_is_from": "Alexandria"}, {"formula": "IrZn", "space_group": "C2/m", "share_of_atoms": 0.167, "formation_energy_eV_per_atom": -0.24, "structure_is_from": "OQMD"}], "energy_above_that_mixture_meV_per_atom": 55}, "structure": {"cell": {"a": 3.851, "c": 11.512}, "sites": [["Ti", "2g", 0, 0, 0.3297], ["Ir", "1c", 0.5, 0.5, 0], ["Ir", "2e", 0, 0.5, 0.5], ["Ir", "2h", 0.5, 0.5, 0.3344], ["Ir", "4i", 0, 0.5, 0.1676], ["Zn", "1a", 0, 0, 0]], "relaxed_in": "r²SCAN", "before_relaxation": {"source": "a calculated one from the Alexandria database", "space_group": "P4/mmm", "cell": {"a": 3.878, "c": 11.615}, "sites": [["Ti", "2g", 0, 0, 0.3296], ["Ir", "1c", 0.5, 0.5, 0], ["Ir", "2e", 0, 0.5, 0.5], ["Ir", "2h", 0.5, 0.5, 0.3348], ["Ir", "4i", 0, 0.5, 0.1684], ["Zn", "1a", 0, 0, 0]]}}, "notes_on_the_results": {"notes": ["No lower state came from starting with parallel or opposed spins."]}, "run_times": {"relaxation_and_ground_state": ["The learned potential PET-MAD, first guess at the structure, which DFT may not use (12 atoms): 13 s on 4 vCPUs (AMD EPYC).", "r²SCAN single point, 18 runs (12 atoms): from 13 s (243 k-points, light settings) to 81 s (243 k-points, spin-polarised, light settings) on 4 vCPUs (Intel Xeon), summing to 10 min.", "r²SCAN single point, 3 runs (24 atoms, spin-polarised, light settings): from 11 s (98 k-points) to 17 s (128 k-points) on 16 vCPUs, summing to 42 s.", "r²SCAN relaxation (12 atoms, 256 k-points, 5 steps): 6 s on 16 vCPUs (AMD EPYC).", "r²SCAN single point with band energies (12 atoms, 256 k-points, bands at 126 k-points): 10 s on 16 vCPUs (Intel Xeon).", "r²SCAN single point with density of states (12 atoms, 128 k-points, 1,024-point k-mesh for the density of states): 44 s on 4 vCPUs (Intel Xeon).", "r²SCAN+SOC single point with density of states (12 atoms, 128 k-points, 1,024-point k-mesh for the density of states): 39 s on 16 vCPUs (Intel Xeon).", "Together these used 71 vCPU-minutes."]}}